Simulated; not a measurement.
{"formula": "BaAu2GeSe4", "space_group": "I222", "property": "electronic permittivity and Born charges", "method": {"name": "HSE06 perturbation theory, with the ions held, on the structure from r²SCAN+rVV10", "program": "dft", "known_error": "In our tests of HSE06 on 19 crystals without moments, the electronic permittivity was typically 2% from the measured one, and at worst 35% too low."}, "notes": ["The indices and the reflectance, at normal incidence, hold well below the gap and above the vibrations, and the polarisability is by Clausius and Mossotti's relation. A single permittivity is a mean over directions, and the single index and the reflectance follow from the mean electronic permittivity. The principal indices are listed lowest first, and the birefringence is their spread.", "Tensors have x along a and y in the plane of a and b, and a Born tensor is that of the atom at its site's listed position, with a row for each direction of the field.", "The structure's stability wasn't tested in HSE06.", "The values leave out spin–orbit coupling."], "caution": "Some of these results are doubtful; see the notes after them.", "values": {"electronic_permittivity": 6.87, "refractive_index": 2.62, "principal_refractive_indices": [2.468, 2.602, 2.784], "birefringence": 0.316, "reflectance_below_the_gap": 0.2, "electronic_polarisability_Å3_per_formula_unit": 34.8, "electronic_permittivity_tensor": [[7.75, 0, 0], [0, 6.77, 0], [0, 0, 6.09]], "born_charges_e": [{"site": "Ba", "mean": 2.9, "tensor": [[2.24, 0, 0], [0, 3.1, 0], [0, 0, 3.37]]}, {"site": "Au", "mean": 0.53, "tensor": [[0.83, -0.21, 0], [-0.26, 0.7, 0], [0, 0, 0.05]]}, {"site": "Ge", "mean": 2.55, "tensor": [[3.24, 0, 0], [0, 1.76, 0], [0, 0, 2.65]]}, {"site": "Se", "mean": -1.63, "tensor": [[-1.79, -0.48, -0.21], [-0.2, -1.57, -0.1], [0.15, -0.09, -1.53]]}]}, "structure": {"cell": {"a": 6.685, "b": 7.936, "c": 8.295}, "sites": [["Ba", "2a", 0, 0, 0], ["Au", "4j", 0, 0.5, 0.1761], ["Ge", "2c", 0, 0, 0.5], ["Se", "8k", 0.2, 0.1769, 0.6668]], "relaxed_in": "r²SCAN+rVV10", "starting_structure": "a calculated one, made by putting other elements into a structure from the Materials Project or the Crystallography Open Database and relaxing it with the learned potential PET-OMat"}, "ground_state": {"method": "r²SCAN+rVV10", "program": "dft", "energy_above_hull_meV_per_atom": 12, "magnetic_order": "none"}, "notes_on_the_results": {"notes": ["Those differ slightly, which adds to the error of any difference between the runs, and can by itself fail a check.", "The field's k-mesh was a little too coarse. So HSE06's response is corrected by two thirds of the change that r²SCAN shows from that mesh to a converged one, since HSE06's electronic permittivity changed by about that share in our tests. Uncorrected, the mean electronic permittivity is 6.68.", "Where the gap without exact exchange is narrow or closed, as it is here, HSE06's electronic permittivity can be far off.", "The remaining notes are on the crystal's structure and ground state.", "At its size, the gap in r²SCAN+rVV10 is typically 20 to 40% too narrow, by our tests, and can be under half the real one."]}, "run_times": {"this_property": ["HSE06 single point (8 atoms, 45 k-points): 24 s on 16 vCPUs (AMD EPYC).", "HSE06 DFPT permittivity and Born charges with their ground state (8 atoms, 45 k-points): 16 min on 32 vCPUs (AMD EPYC).", "r²SCAN DFPT permittivity and Born charges with their ground state (8 atoms, 45 k-points): 4.6 min on 4 vCPUs (AMD EPYC).", "r²SCAN DFPT permittivity and Born charges with their ground state (8 atoms, 192 k-points, 8×8×8 k-mesh for the density and further k-points of its own for the field's response): 3.2 min on 4 vCPUs (Intel Xeon 6975P-C).", "Together these used 9.4 vCPU-hours."]}}